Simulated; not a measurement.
{"formula": "Na3Mn2CrTe6", "space_group": "C2/m", "property": "Bader charges", "method": {"name": "r²SCAN+rVV10, with Bader's analysis of the density", "program": "our DFT code", "known_error": "In our tests on over 100 crystals, our DFT code's and VASP's mean charges of an element differed by 0.01 e in the median, and by about 0.3 e at most, in perchlorates, where our DFT code's match a calculation with all the electrons."}, "notes": ["A Bader charge is not an oxidation state: in a salt it's usually smaller, and in an alloy it also counts how the atoms share the space.", "Our own script averages the atoms' charges, and gives any maximum of the density on a bond between two like atoms of a non-metal or metalloid to those atoms.", "Electrons between the atoms, as in an electride, count as an atom's unless the density has a maximum there.", "The values leave out spin–orbit coupling.", "The remaining notes are on the crystal's structure and ground state.", "r²SCAN+rVV10 can give a metal moments that are too large, or that the real one lacks, and can choose the wrong order."], "structure": {"cell": {"a": 7.033, "b": 12.182, "c": 7.755, "beta": 107.62}, "sites": [["Na", "2a", 0, 0, 0], ["Na", "4g", 0, 0.3303, 0], ["Mn", "4h", 0, 0.1662, 0.5], ["Cr", "2d", 0, 0.5, 0.5], ["Te", "4i", 0.2431, 0, 0.7075], ["Te", "8j", 0.2321, 0.3368, 0.7072]], "relaxed_in": "r²SCAN+rVV10", "starting_structure": "a calculated one from the Alexandria database"}, "values": {"mean_charges_e": {"Na": 0.84, "Mn": 1.0, "Cr": 1.06, "Te": -0.93}, "mean_basin_volumes_Å3": {"Na": 10.1, "Mn": 13.2, "Cr": 12.2, "Te": 41.3}}, "ground_state": {"method": "r²SCAN+rVV10", "program": "our DFT code", "energy_above_hull_meV_per_atom": 25, "magnetic_order": "ferromagnetic"}, "run_times": {"this_property": ["Our DFT code, r²SCAN+rVV10 single point with Bader charges (12 atoms, 320 k-points, spin-polarised): 2.0 min on 16 vCPUs (Intel Xeon)."]}}